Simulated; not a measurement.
{"material": "amorphous SiO₂/largely crystalline HfO₂ with an oxide layer of 50% Bi and 50% Ca", "family": "dipole layers between amorphous silica and largely crystalline hafnia", "design": {"dopant": "Ca", "codopant": "Bi", "share": 50}, "added_cations_1e14_per_cm2": {"Bi": 3.63, "Ca": 3.63}, "method": "Learned potentials made this structure. NEP89 quenched the two films, and PET-MAD relaxed them, and then, with every mass set to 25 u, melted the middle of the stack at 5000 K, held it at 3200 K for 4.5 ps, cooled it to 1400 K in 9 ps and then to 100 K, and relaxed it. r²SCAN at 500 eV (PAW, Γ point, dipole correction) then relaxed it for up to 12 steps, towards 0.12 eV/Å. Atoms tagged 0 stayed where the potentials put them, and those tagged 2 moved as one body. The undoped stacks' and crystalline oxides' values were calculated beforehand in the DFT code, with the same PAW files. A threshold shift is the vacuum step of a blank, which is the same stack with a layer of HfO₂, less this stack's.", "check_against_measurements": "This method missed its check: for six elements, differences between mean shifts were 0.32 V off, where 0.25 was allowed and predicting no change gives 0.44. That supports a large change's direction, and not its size. The other quantities are unchecked. No measured shift was compared for Bi. No measured shift was compared for Ca.", "limits": "There is no silicon channel, gate metal or fixed charge, and the layer was put at the interface by hand. The potentials have no explicit long-range electrostatics. PET-MAD's energies favour large dipoles more than r²SCAN's do, so it probably exaggerates differences between layers. The slab's free faces can set its gap. The melt's height is fixed by an assumed volume for each oxide, which the added thickness mostly repeats.", "note": "This is one small glass. Its step scatters from glass to glass by 0.6 to 1.2 V, depending on the layer, so only the mean of many is a prediction. A state's shares are as the DFT code divides it among the atoms, and another division would give other shares.", "zero_of_the_shifts": "The blank only adds HfO₂ to HfO₂, which should shift nothing, yet its vacuum step lies 0.26 ± 0.05 V from that of the stack with no layer, for an unknown cause. So the zero of these shifts is unsure by about that much, and those from the blank were mostly more negative than the measured ones.", "threshold_shift_of_all_cells_V": {"mean": -0.897, "standard_error": 0.081, "cells": 127, "mean_from_the_stack_with_no_layer": -0.626}, "r2SCAN": {"vacuum_step_hafnia_less_silica_eV": -0.917, "slab_gap_eV": 4.023, "highest_filled_state_shares": {"O": 0.88, "Si": 0.04, "Hf": 0.01, "Ca": 0.01, "Bi": 0.07}, "lowest_empty_state_shares": {"O": 0.42, "Si": 0.01, "Hf": 0.08, "Ca": 0.07, "Bi": 0.41}, "threshold_shift_V": -0.642, "largest_force_left_eV_per_angstrom": 0.119, "dopants": {"Bi": {"effective_coordination_number": 3.87, "oxygen_bond_angstrom": 2.174, "share_of_its_oxygens_on_Si": 0.69, "share_of_its_oxygens_on_Hf": 0.38}, "Ca": {"effective_coordination_number": 5.73, "oxygen_bond_angstrom": 2.408, "share_of_its_oxygens_on_Si": 0.62, "share_of_its_oxygens_on_Hf": 0.42}}, "Si_O_Si_bridges": 38, "oxygens_on_one_Si": 20, "O_O_bonds": 0}, "structure_from_the_learned_potentials": {"cell_angstrom": [10.5, 10.5, 29.0], "elements": "O O Si O O O O Si Si O O Si O O O Si O O Si Si Si O O Si O O O Si O O Si Si O O O O O Si Si O O O Si Si O O Si O O Si O O O O O O O O O Si O Si Si O O O O Si Si O O Si O Hf O Hf O Hf Hf O O Hf Hf O O O O Hf O O O O O O O Hf O Hf O Hf O Hf O O Hf O O Hf O O O Hf O Hf O O O O O Hf O O O Hf O O O O Hf Hf O Hf Hf Hf O O O Hf O O O O O Hf Ca Ca O Bi Bi Ca Bi Ca O O O Bi O O O O O O", "tags": "011101000101001110010010000011001100010010101110111010100001101011110111112211121121222211222112111112122111222222221111121112121221121222211222111111111111111111", "positions_angstrom": [[2.293, 9.936, 7.117], [9.551, 2.816, 12.108], [0.842, 5.04, 16.504], [4.367, 2.952, 10.346], [10.026, 10.475, 7.322], [6.357, 5.872, 10.802], [7.614, 9.796, 6.013], [3.198, 8.731, 6.523], [0.568, 2.601, 8.59], [1.615, 6.416, 12.659], [9.346, 1.275, 5.225], [2.501, 9.281, 10.379], [1.461, 1.271, 8.598], [9.196, 4.045, 5.357], [5.782, 0.517, 10.637], [6.598, 6.817, 9.571], [2.94, 5.079, 10.923], [6.15, 9.936, 8.169], [1.002, 10.329, 8.017], [5.811, 2.112, 10.223], [3.392, 6.002, 7.399], [3.493, 7.612, 7.676], [6.56, 5.142, 16.175], [0.441, 7.893, 5.722], [5.853, 1.203, 6.207], [0.282, 7.858, 7.364], [1.754, 5.787, 7.466], [6.083, 5.442, 6.664], [4.244, 6.505, 12.755], [3.8, 9.828, 9.555], [0.398, 6.431, 8.174], [9.341, 2.633, 6.146], [0.33, 2.119, 14.709], [7.184, 2.784, 10.822], [2.081, 8.043, 5.451], [0.166, 2.857, 7.048], [4.703, 9.292, 6.041], [3.286, 4.036, 9.72], [6.062, 10.117, 6.553], [10.09, 9.16, 5.141], [0.934, 2.091, 17.81], [6.029, 2.026, 8.668], [8.207, 0.368, 16.748], [9.2, 10.286, 5.917], [1.187, 9.422, 9.406], [1.695, 3.569, 9.397], [2.873, 10.271, 13.311], [9.614, 5.577, 7.579], [9.683, 10.367, 16.269], [6.923, 6.666, 15.771], [9.715, 2.588, 9.515], [6.267, 6.156, 8.107], [2.844, 7.726, 10.709], [4.55, 5.86, 6.198], [2.314, 10.11, 11.773], [10.116, 6.56, 5.211], [7.469, 5.895, 5.891], [5.995, 3.833, 6.668], [8.076, 2.392, 7.126], [5.415, 9.764, 9.609], [2.293, 4.382, 16.135], [9.087, 5.544, 6.002], [8.771, 3.178, 10.752], [3.85, 4.76, 8.369], [1.664, 10.184, 14.401], [8.208, 7.173, 9.437], [5.913, 8.28, 10.066], [9.173, 6.427, 10.482], [6.465, 2.39, 7.15], [5.374, 2.834, 15.511], [0.216, 6.474, 9.78], [2.972, 6.52, 11.792], [7.957, 4.303, 18.274], [8.14, 0.678, 19.791], [4.654, 0.519, 21.849], [8.146, 1.781, 23.428], [4.737, 2.07, 17.907], [0.954, 5.963, 19.769], [2.921, 3.04, 17.827], [6.392, 2.932, 23.857], [4.492, 7.437, 18.622], [6.31, 8.538, 18.568], [9.892, 4.367, 22.326], [3.422, 8.959, 16.366], [4.653, 5.769, 21.844], [9.899, 0.49, 23.802], [1.143, 0.524, 21.845], [4.648, 7.028, 23.425], [8.306, 1.882, 17.454], [3.932, 9.079, 13.627], [9.902, 8.182, 23.855], [8.149, 8.497, 22.042], [4.651, 8.496, 22.037], [4.87, 10.007, 18.244], [6.3, 4.573, 20.262], [4.647, 1.781, 23.428], [6.478, 9.778, 20.24], [4.732, 5.722, 19.704], [6.997, 0.239, 15.77], [6.173, 3.536, 17.28], [10.292, 4.913, 13.721], [1.144, 1.782, 23.427], [9.091, 7.052, 11.942], [1.143, 3.248, 22.036], [1.145, 7.032, 23.422], [2.887, 9.926, 20.128], [1.361, 10.091, 17.903], [9.748, 3.3, 18.314], [6.403, 0.491, 23.8], [4.646, 3.243, 22.033], [2.896, 5.739, 23.787], [9.899, 9.619, 22.329], [8.142, 5.774, 21.845], [2.895, 4.362, 22.323], [8.143, 3.248, 22.038], [1.138, 5.772, 21.842], [5.654, 7.366, 15.005], [2.847, 1.974, 19.597], [0.974, 4.705, 18.174], [3.026, 8.858, 18.297], [2.865, 5.002, 20.164], [2.896, 8.179, 23.854], [4.551, 4.53, 18.044], [4.747, 0.941, 19.68], [9.631, 6.879, 19.342], [6.397, 5.739, 23.801], [1.686, 7.468, 18.78], [6.396, 8.181, 23.859], [1.005, 0.771, 15.941], [6.402, 9.614, 22.331], [8.154, 0.524, 21.847], [1.086, 0.701, 19.626], [8.083, 5.672, 19.762], [6.395, 4.366, 22.328], [10.003, 4.099, 16.346], [9.894, 2.933, 23.855], [2.896, 0.49, 23.796], [8.148, 7.029, 23.429], [2.895, 2.931, 23.853], [6.536, 1.826, 19.76], [9.984, 9.881, 20.143], [1.148, 8.499, 22.031], [9.893, 5.74, 23.797], [2.899, 9.615, 22.328], [10.109, 8.483, 17.889], [4.823, 0.349, 15.889], [9.868, 4.481, 20.177], [3.555, 7.413, 14.86], [9.171, 3.266, 14.331], [6.445, 7.052, 12.673], [10.138, 7.005, 13.95], [0.718, 4.523, 11.69], [6.612, 7.031, 19.811], [2.867, 1.806, 16.118], [9.021, 4.795, 10.584], [3.581, 3.064, 14.474], [7.321, 7.537, 17.095], [7.974, 9.916, 18.133], [9.808, 1.87, 19.767], [0.555, 6.574, 16.135], [8.02, 6.678, 14.559], [3.742, 1.135, 13.562]]}, "structure_after_r2SCAN": {"cell_angstrom": [10.5, 10.5, 29.0], "elements": "O O Si O O O O Si Si O O Si O O O Si O O Si Si Si O O Si O O O Si O O Si Si O O O O O Si Si O O O Si Si O O Si O O Si O O O O O O O O O Si O Si Si O O O O Si Si O O Si O Hf O Hf O Hf Hf O O Hf Hf O O O O Hf O O O O O O O Hf O Hf O Hf O Hf O O Hf O O Hf O O O Hf O Hf O O O O O Hf O O O Hf O O O O Hf Hf O Hf Hf Hf O O O Hf O O O O O Hf Ca Ca O Bi Bi Ca Bi Ca O O O Bi O O O O O O", "tags": "011101000101001110010010000011001100010010101110111010100001101011110111112211121121222211222112111112122111222222221111121112121221121222211222111111111111111111", "positions_angstrom": [[2.293, 9.936, 7.117], [9.556, 2.807, 12.054], [0.797, 4.974, 16.341], [4.36, 2.93, 10.336], [10.026, 10.475, 7.322], [6.395, 5.862, 10.786], [7.614, 9.796, 6.013], [3.198, 8.731, 6.523], [0.568, 2.601, 8.59], [1.639, 6.412, 12.625], [9.346, 1.275, 5.225], [2.5, 9.222, 10.313], [1.461, 1.271, 8.598], [9.196, 4.045, 5.357], [5.761, 0.505, 10.625], [6.609, 6.819, 9.562], [2.944, 5.045, 10.91], [6.15, 9.936, 8.169], [1.002, 10.329, 8.017], [5.805, 2.096, 10.218], [3.392, 6.002, 7.399], [3.493, 7.612, 7.676], [6.454, 5.047, 16.021], [0.441, 7.893, 5.722], [5.853, 1.203, 6.207], [0.282, 7.858, 7.364], [1.754, 5.787, 7.466], [6.083, 5.442, 6.664], [4.278, 6.471, 12.68], [3.8, 9.79, 9.506], [0.398, 6.431, 8.174], [9.341, 2.633, 6.146], [0.221, 2.057, 14.584], [7.179, 2.767, 10.811], [2.081, 8.043, 5.451], [0.166, 2.857, 7.048], [4.703, 9.292, 6.041], [3.286, 4.019, 9.706], [6.062, 10.117, 6.553], [10.09, 9.16, 5.141], [0.845, 2.022, 17.653], [6.029, 2.026, 8.668], [8.107, 0.287, 16.541], [9.2, 10.286, 5.917], [1.179, 9.386, 9.364], [1.694, 3.567, 9.384], [2.82, 10.188, 13.215], [9.614, 5.577, 7.579], [9.594, 10.286, 16.101], [6.901, 6.564, 15.69], [9.703, 2.565, 9.482], [6.267, 6.156, 8.107], [2.851, 7.668, 10.627], [4.55, 5.86, 6.198], [2.272, 10.054, 11.681], [10.116, 6.56, 5.211], [7.469, 5.895, 5.891], [5.995, 3.833, 6.668], [8.076, 2.392, 7.126], [5.411, 9.749, 9.601], [2.232, 4.305, 15.95], [9.087, 5.544, 6.002], [8.766, 3.167, 10.709], [3.85, 4.76, 8.369], [1.59, 10.111, 14.268], [8.211, 7.181, 9.402], [5.924, 8.276, 10.064], [9.156, 6.408, 10.448], [6.465, 2.39, 7.15], [5.316, 2.737, 15.345], [0.212, 6.465, 9.775], [2.986, 6.494, 11.745], [7.871, 4.235, 18.082], [8.045, 0.612, 19.589], [4.549, 0.461, 21.643], [8.041, 1.723, 23.222], [4.644, 1.972, 17.718], [0.861, 5.887, 19.581], [2.846, 2.966, 17.665], [6.287, 2.874, 23.651], [4.404, 7.351, 18.402], [6.214, 8.453, 18.398], [9.787, 4.308, 22.12], [3.291, 8.904, 16.188], [4.548, 5.711, 21.638], [9.794, 0.432, 23.596], [1.037, 0.466, 21.639], [4.543, 6.97, 23.22], [8.195, 1.823, 17.206], [3.879, 8.995, 13.522], [9.796, 8.124, 23.649], [8.044, 8.439, 21.836], [4.545, 8.438, 21.831], [4.779, 9.918, 18.043], [6.2, 4.506, 20.049], [4.541, 1.723, 23.222], [6.366, 9.722, 20.037], [4.63, 5.646, 19.504], [6.914, 0.095, 15.55], [6.099, 3.423, 17.12], [10.277, 4.898, 13.645], [1.038, 1.724, 23.221], [9.045, 7.027, 11.906], [1.038, 3.19, 21.83], [1.04, 6.974, 23.216], [2.795, 9.854, 19.933], [1.272, 10.027, 17.721], [9.656, 3.243, 18.133], [6.297, 0.433, 23.594], [4.54, 3.185, 21.828], [2.79, 5.681, 23.582], [9.793, 9.56, 22.123], [8.036, 5.716, 21.639], [2.789, 4.304, 22.117], [8.038, 3.189, 21.832], [1.032, 5.714, 21.636], [5.672, 7.387, 14.969], [2.763, 1.894, 19.422], [0.922, 4.622, 17.998], [2.926, 8.782, 18.119], [2.768, 4.914, 19.97], [2.791, 8.121, 23.648], [4.457, 4.431, 17.865], [4.666, 0.853, 19.481], [9.544, 6.814, 19.184], [6.291, 5.681, 23.595], [1.592, 7.408, 18.63], [6.291, 8.123, 23.653], [0.913, 0.702, 15.793], [6.296, 9.556, 22.125], [8.049, 0.466, 21.641], [0.991, 0.646, 19.432], [7.974, 5.632, 19.548], [6.289, 4.308, 22.122], [9.936, 4.065, 16.189], [9.788, 2.875, 23.649], [2.791, 0.432, 23.59], [8.042, 6.971, 23.224], [2.79, 2.872, 23.647], [6.45, 1.765, 19.528], [9.883, 9.814, 19.929], [1.043, 8.44, 21.826], [9.787, 5.682, 23.592], [2.794, 9.556, 22.122], [10.004, 8.433, 17.762], [4.745, 0.25, 15.698], [9.762, 4.416, 19.969], [3.554, 7.315, 14.765], [9.097, 3.263, 14.224], [6.464, 7.069, 12.646], [10.109, 6.982, 13.888], [0.736, 4.493, 11.677], [6.485, 6.977, 19.679], [2.777, 1.738, 15.951], [9.012, 4.776, 10.527], [3.522, 2.986, 14.326], [7.341, 7.36, 17.054], [7.858, 9.857, 17.934], [9.696, 1.802, 19.571], [0.535, 6.52, 16.013], [8.018, 6.563, 14.502], [3.683, 1.055, 13.44]]}, "run_times": ["melt and quench of 2 cells with the learned potential PET-MAD, 64 runs (162 atoms): 3,067 to 6,773 s each on 4 vCPUs (AMD EPYC, Intel Xeon).", "r²SCAN relaxation, 128 runs (162 atoms): 112 to 903 s each on 16 vCPUs (AMD EPYC, Intel Xeon).", "HSE06 single point, 4 runs (162 atoms): 463 to 796 s each on 16 vCPUs (AMD EPYC)."]}